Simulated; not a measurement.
{"reaction": "GaMe2(NMe2) → GaMe2 + NMe2", "what": "Loss of NMe2 from (dimethylamido)dimethylgallium as a radical, in the gas", "ligands": {"Me": "methyl", "NMe2": "dimethylamido"}, "about": "Each species is calculated as one uncharged molecule in vacuum, in its lowest form found, whatever its form in a real solid, liquid or vapour. Molecules are chosen to fill series, and some have never been made.", "series": ["Loss of NMe2 from MMe2(NMe2) as a radical, in the gas", "Loss of X from GaMe2X as a radical, in the gas", "Loss of NMe2 from Ga(NMe2)Z2 as a radical, in the gas", "Loss of NMe2 from Ga(NMe2)ₙMe₃₋ₙ as a radical, in the gas"], "method": {"program": "The DFT code, in Gaussian basis sets, with all electrons and scalar relativity (X2C).", "structures": "Shapes, conformers and spins were searched with the learned potential OrbMol-v2. The lowest few of each spin were then relaxed in PBE0-D3(BJ), which also gave the harmonic vibrations. That used x2c-TZVPPall on C and H, and the energies' basis on other atoms.", "energies": "Single points on those structures, each with a search for lower electronic states, in x2c-TZVPPall (quadruple zeta from K on) with added diffuse functions, and with no counterpoise correction. Open shells are unrestricted, and so is a singlet where that lowers it. Each species has the spin that is lowest in ωB97M-V, which is the main method. ωB97M(2) is a double hybrid.", "CCSD(T)": "On restricted Hartree–Fock orbitals, in x2c-TZVPPall, plus MP2's change on going to x2c-QZVPPall with added diffuse functions. Hf to Hg instead have cc-pwCVTZ-PP and cc-pwCVQZ-PP, with core potentials. The valence is correlated, with any shells just under it, and the rest is frozen. It isn't extrapolated to a complete basis.", "thermal_terms": "An ideal gas at 1 bar, of rigid rotors with PBE0-D3(BJ)'s unscaled harmonic vibrations. The entropy of modes under about 100 cm⁻¹ is damped by Grimme's formula. Only one conformer counts, so entropies and free energies of floppy molecules are rough. All the methods share these terms, and the spin–orbit shift.", "charges_and_bond_orders": "Intrinsic charges and spin populations come from the DFT code's own form of intrinsic atomic orbitals, and bond orders are Wiberg–Mayer indices in similar orbitals.", "spin_orbit_coupling": "Only degenerate radicals' first-order lowering is counted, from their PBE0 orbitals, or for a free atom from the DFT code's built-in PBE atom."}, "check_against_measurements": "This reaction counts as unchecked, as the check had too few cases like it. On 36 measured main-group bond enthalpies (nearly all to H, halogens or alkyls, and none of them to Ga or In), ωB97M-V is off by a mean of 10 kJ/mol (3.1%), and passes the marks that were set beforehand.", "check_of_the_search": "Of 139 random reactions that were searched again, with 2.5 times the effort and other random starts, 0 of 263 species and 2 of 32 saddles came out over 4 kJ/mol lower. The largest fall in a barrier was 41 kJ/mol (13%). The reaction enthalpies moved by a mean of 0.1 kJ/mol (0.04%). That leaves out 1 whose repeat hadn't ended.", "products_less_reactants": {"enthalpy_at_298_K_kJ_per_mol": {"ωB97M-V": 333.3, "PBE0-D3(BJ)": 320.5, "r²SCAN-D4": 311.5, "ωB97M(2)": 345.0, "CCSD(T)": 347.7}, "agreement": "The 5 values agree on its sign. They span 36 kJ/mol, or 11% of ωB97M-V's.", "its_parts_kJ_per_mol": {"ωB97M-V electronic energy": 347.5, "spin–orbit shift": 0.0, "PBE0-D3(BJ) zero-point energy": -17.0, "heating to 298 K": 2.8}, "PBE0-D3(BJ)_entropy_at_298_K_J_per_mol_K": 191, "ωB97M-V_Gibbs_energy_at_1_bar_kJ_per_mol": {"298 K": 276, "500 K": 238, "700 K": 200}, "D3(BJ)_dispersion's_part_of_PBE0's_value_kJ_per_mol": 10.3}, "the_broken_bond_in_PBE0-D3(BJ)": {"ligand": "NMe2", "distances_Å": {"Ga–N": 1.824}, "bond_order": 1.0, "relaxed_force_constant_N_per_m": 349, "ligand's_intrinsic_charge_e": -0.3, "ligand's_Bader_charge_e": -0.56, "electronic_energy_to_part_the_unrelaxed_fragments_kJ_per_mol": 338, "their_relaxation_afterwards_kJ_per_mol": {"the rest": -4, "the ligand": -1}}, "ceilings_on_the_rate": {"method": "A rough ceiling, as no path was searched: the equilibrium constant, times the rate at which the two products would rejoin if every collision of hard spheres 5 Å across did so, and at most kT/h. A barrier to rejoining, a change of spin or the need to line up makes the real rate lower, perhaps by powers of ten. It's the forward rate alone, in the high-pressure limit, so a small molecule at a reactor's pressure can be far slower, and a surface far faster. The rates aren't checked against measurements, and an error of 10 kJ/mol changes one 8-fold at 300 °C. The methods share their entropies, whose error can be tenfold too, and isn't in the spread.", "200 °C": {"log10_of_the_rate_per_s": {"ωB97M-V": -17.0, "PBE0-D3(BJ)": -15.5, "r²SCAN-D4": -14.5, "ωB97M(2)": -18.2, "CCSD(T)": -18.5}, "spread_across_methods_in_powers_of_ten": 4.0, "in_ωB97M-V": {"set_by": "the products' parting", "ΔH_kJ_per_mol": 332, "log10_of_the_prefactor_of_exp(−ΔH/RT)_per_s": 19.7}}, "300 °C": {"log10_of_the_rate_per_s": {"ωB97M-V": -10.6, "PBE0-D3(BJ)": -9.4, "r²SCAN-D4": -8.6, "ωB97M(2)": -11.7, "CCSD(T)": -11.9}, "spread_across_methods_in_powers_of_ten": 3.3, "in_ωB97M-V": {"set_by": "the products' parting", "ΔH_kJ_per_mol": 332, "log10_of_the_prefactor_of_exp(−ΔH/RT)_per_s": 19.6}}, "400 °C": {"log10_of_the_rate_per_s": {"ωB97M-V": -6.1, "PBE0-D3(BJ)": -5.1, "r²SCAN-D4": -4.4, "ωB97M(2)": -7.0, "CCSD(T)": -7.2}, "spread_across_methods_in_powers_of_ten": 2.8, "in_ωB97M-V": {"set_by": "the products' parting", "ΔH_kJ_per_mol": 331, "log10_of_the_prefactor_of_exp(−ΔH/RT)_per_s": 19.5}}}, "species": [{"species": "GaMe2(NMe2)", "name": "(dimethylamido)dimethylgallium", "formula": "C4H12GaN", "spin": "singlet", "starts_relaxed": {"by the learned potential": 24, "by DFT, until clearly higher": 1}, "in_PBE0-D3(BJ)": {"bonds_to_the_centre": [{"ligand": "Me", "count": 2, "distances_Å": {"Ga–C": 1.956}, "bond_order": 0.89, "relaxed_force_constant_N_per_m": 235, "ligand's_intrinsic_charge_e": -0.3}, {"ligand": "NMe2", "count": 1, "distances_Å": {"Ga–N": 1.824}, "bond_order": 1.0, "relaxed_force_constant_N_per_m": 349, "ligand's_intrinsic_charge_e": -0.3}], "angles_degrees": {"C–Ga–C": [128], "C–Ga–N": [116]}, "centre's_charge_e": {"intrinsic": 0.9, "Bader": 1.4}, "dipole_moment_D": 0.16, "highest_filled_level_eV": -5.98, "orbital_gap_eV": 5.65, "zero_point_energy_kJ_per_mol": 402.9, "entropy_at_298_K_J_per_mol_K": 411, "strongest_harmonic_infrared_bands_[cm⁻¹,km/mol]": [[769, 61], [1020, 103], [1245, 78], [2968, 254], [2994, 114]], "atoms_Å": "Ga 0.000 0.000 0.000; C 0.496 -1.528 1.116; H 1.140 -1.211 1.938; H -0.383 -2.015 1.539; H 1.049 -2.267 0.532; C -1.794 0.694 -0.357; H -1.877 1.735 -0.036; H -2.015 0.664 -1.427; H -2.555 0.114 0.165; C 1.200 2.028 -1.655; N 1.379 0.884 -0.803; C 2.760 0.516 -0.652; H 1.591 1.847 -2.668; H 1.722 2.913 -1.265; H 0.143 2.281 -1.748; H 2.862 -0.354 0.000; H 3.355 1.332 -0.215; H 3.224 0.265 -1.618"}}, {"species": "GaMe2", "name": "dimethylgallium", "formula": "C2H6Ga", "spin": "doublet", "⟨S²⟩_in_ωB97M-V": 0.752, "starts_relaxed": {"by the learned potential": 16, "by DFT, until clearly higher": 1}, "in_PBE0-D3(BJ)": {"bonds_to_the_centre": [{"ligand": "Me", "count": 2, "distances_Å": {"Ga–C": 1.987}, "bond_order": 0.91, "relaxed_force_constant_N_per_m": 194, "ligand's_intrinsic_charge_e": -0.29}], "angles_degrees": {"C–Ga–C": [119]}, "centre's_charge_e": {"intrinsic": 0.59, "Bader": 0.81}, "centre's_intrinsic_spin_population": 0.76, "dipole_moment_D": 0.6, "highest_filled_level_eV": -4.92, "orbital_gap_eV": 3.0, "zero_point_energy_kJ_per_mol": 183.1, "entropy_at_298_K_J_per_mol_K": 323, "strongest_harmonic_infrared_bands_[cm⁻¹,km/mol]": [[501, 15], [542, 47], [774, 46], [3034, 21], [3117, 23]], "atoms_Å": "Ga 0.000 0.000 0.000; C -1.288 1.513 0.033; H -2.284 1.221 0.361; H -0.901 2.288 0.702; H -1.352 1.936 -0.973; C 1.880 0.365 -0.533; H 2.501 -0.528 -0.547; H 2.306 1.087 0.170; H 1.880 0.819 -1.527"}}, {"species": "NMe2", "name": "dimethylaminyl radical", "formula": "C2H6N", "smiles": "C[N]C", "spin": "doublet", "⟨S²⟩_in_ωB97M-V": 0.754}], "run_times": ["search over shapes, conformers and spins, with the learned potential OrbMol-v2, 3 runs (9 to 18 atoms): 11 to 65 s each on 4 vCPUs (AMD EPYC).", "PBE0-D3(BJ) relaxations and vibrations, in the DFT code (18 atoms): 128 s on 8 vCPUs (AMD EPYC).", "single points in four functionals, with PBE0's charges and bond orders, in the DFT code (18 atoms): 94 s on 8 vCPUs (AMD EPYC).", "PBE0-D3(BJ) relaxations and vibrations, in the DFT code, 2 runs (9 atoms): 16 to 87 s each on 4 vCPUs (AMD EPYC).", "single points in four functionals, with PBE0's charges and bond orders, in the DFT code, 2 runs (9 atoms): 31 to 61 s each on 4 vCPUs (AMD EPYC).", "CCSD(T) in a triple-zeta basis, and MP2 in a quadruple-zeta one, in the DFT code (18 atoms): 180 s on 16 vCPUs (AMD EPYC).", "CCSD(T) in a triple-zeta basis, and MP2 in a quadruple-zeta one, in the DFT code, 2 runs (9 atoms): 28 to 42 s each on 8 vCPUs (AMD EPYC).", "PBE0-D3(BJ) single points of the two unrelaxed fragments, in the DFT code (9 atoms): 7 s on 4 vCPUs (AMD EPYC)."]}